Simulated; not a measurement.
{"formula": "Y3In2Al", "space_group": "P4/mmm", "property": "orbital make-up of the electronic states", "method": {"name": "r²SCAN, with Löwdin's projections of the states", "program": "our DFT code", "known_error": "In our tests on 61 crystals, our DFT code and VASP agreed within 0.05 eV on a centre and 1 point on a share nine times in ten, but another choice of orbitals often changes a share by 10 to 60% of itself, and typically moves a centre by 0.1 eV, or by 0.3 for an early metal's d and 0.7 for a metal's p."}, "notes": ["Our DFT code projects the states on free atoms' orbitals, made orthogonal by Löwdin's method, and our own script averages over energy, so counts and shares are approximate.", "A shell's centre is the mean energy of the middle 80% of its filled states, over all its element's atoms, and its marks are the means around their 10% and 90% points. Its count includes its share of the bonds, so a formally empty shell has one too.", "Energies are from the Fermi level, and states are counted down to −17 eV. A shell may have gaps between its marks, so its centre is a mean and needn't be a level. Weight in a distant band can pull a mark far out, and the centre too.", "Densities of states are of both spins, and are converged to about 5%, except beside narrow peaks and in dips. Those at the Fermi level are averaged over about 0.1 eV, so beside a steep edge they take in its tail.", "The rest of the states lies in shells that aren't named, such as most elements' outer s, or in no orbital, as between the atoms. Most metals' empty p shells aren't projected on, so their neighbours' counts and shares take in part of that weight.", "The d shell of Y is wide enough to take in part of the neighbours' states, so its weight in the filled states and at the Fermi level can be too high.", "These states are calculated without spin–orbit coupling, which would split In 5p."], "structure": {"cell": {"a": 3.689, "c": 11.202}, "sites": [["Y", "1a", 0, 0, 0], ["Y", "2g", 0, 0, 0.3422], ["In", "2h", 0.5, 0.5, 0.1712], ["Al", "1d", 0.5, 0.5, 0.5]], "relaxed_in": "r²SCAN", "starting_structure": "a calculated one from the Alexandria database"}, "values": {"filled_shells": {"Y 4d": {"electrons_per_atom": 2.2, "centre_eV": -2.12, "lower_mark_eV": -5.6, "upper_mark_eV": -0.4}, "In 5s": {"electrons_per_atom": 1.2, "centre_eV": -6.0, "lower_mark_eV": -7.5, "upper_mark_eV": -3.2}, "In 5p": {"electrons_per_atom": 2.2, "centre_eV": -2.33, "lower_mark_eV": -5.5, "upper_mark_eV": -0.8}, "Al 3p": {"electrons_per_atom": 2.2, "centre_eV": -2.32, "lower_mark_eV": -5.0, "upper_mark_eV": -0.9}}, "states_at_the_fermi_level_per_eV_per_atom": 0.43, "mean_states_per_eV_per_atom_in_ranges_from_the_fermi_level": {"−1.5 to 0 eV": 0.52, "−0.3 to 0 eV": 0.43, "0 to 0.3 eV": 0.49, "0 to 1.5 eV": 1.02}, "shares_at_the_fermi_level_percent": {"Y 4d": 66, "In 5p": 13, "Al 3p": 7, "In 5s": 4, "the rest": 10}, "states_at_the_fermi_level_per_eV_per_atom_of_its_element": {"Y 4d": 0.57, "In 5s": 0.052, "In 5p": 0.16, "Al 3p": 0.18}}, "ground_state": {"method": "r²SCAN", "program": "our DFT code", "energy_above_hull_meV_per_atom": 56, "magnetic_order": "none"}, "notes_on_the_results": {"notes": ["Within 1.5 eV of the Fermi level the density of states, per eV and atom and averaged over about 0.1 eV, is highest (1.60) at +0.75 eV. Within 1.5 eV of the Fermi level it is lowest (0.39) at −0.05 eV."]}, "run_times": {"this_property": ["Our DFT code, r²SCAN single point with density of states (6 atoms, 400 k-points, 1,944-point k-mesh for the density of states): 31 s on 4 vCPUs (AMD EPYC)."]}}